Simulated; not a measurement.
{"formula": "La2Hf2O5Te2", "space_group": "I4/mmm", "property": "lattice thermal conductivity", "of": {"temperature_K": 600}, "method": {"name": "the phonons' Boltzmann equation with three-phonon, four-phonon and isotope scattering, and wave-like tunnelling between branches, on forces from r²SCAN+rVV10", "program": "The DFT code, phono3py 4.13 and FourPhonon 1.3, with our own scripts for the force constants", "known_error": "In our test of r²SCAN+rVV10 near 300 K on 14 crystals of layers or chains, and none of molecules, it was typically a factor of 1.4 from the measured value, and mostly too high."}, "notes": ["The crystal is taken as perfectly ordered, and any mixing of its elements on one kind of site, as in a solid solution, would usually lower the conductivity, and greatly if their masses differ widely.", "The conductivity is a mean over directions, for the perfect lattice as it is at 0 K, whether or not that survives to this temperature.", "The force constants were fitted to the forces in 80 randomly displaced supercells, with Born charges found by perturbation theory with r²SCAN.", "Across weak bonds the value is the least sure: in three layered crystals, other random supercells moved it by 11 to 24%, and the ratio of the best direction to the worst by up to 37%.", "The strongest bonds set the cubic forces' share, which says little of a loosely held atom.", "The carriers' medians are weighted by the heat that each mode carries, and that of the free path needn't be the product of the other two. These medians follow whichever modes still carry the heat, so more scattering can raise them.", "The carriers' speed along a direction is only its part that way, and the figures that name no direction are of the mean.", "Branches are counted from the lowest at each wavevector.", "The phonons' mesh has 726 wavevectors, and a listed mode's share of the heat is that of all its equivalent wavevectors together. The modes nearest Γ also stand for the longer waves that the mesh misses, so their shares, and those of the lowest frequencies, depend on the mesh.", "Tunnelling between branches is in the conductivity, and is left out of the shares of the heat and of the medians.", "Wavevectors q are in the reciprocal axes of the conventional cell.", "The values leave out spin–orbit coupling.", "The remaining notes are on the crystal's structure and ground state.", "The gap in r²SCAN+rVV10 is typically 20 to 30% too narrow, by our tests.", "With spin–orbit coupling a gap in r²SCAN+rVV10 is usually too narrow, so it needn't be nearer the real one than the gap without."], "caution": "Some of these results are doubtful; see the notes after them.", "structure": {"cell": {"a": 4.088, "c": 26.786}, "sites": [["La", "4e", 0, 0, 0.3509], ["Hf", "4e", 0, 0, 0.0719], ["O", "2a", 0, 0, 0], ["O", "8g", 0, 0.5, 0.0897], ["Te", "4e", 0, 0, 0.1998]], "relaxed_in": "r²SCAN+rVV10", "starting_structure": "a calculated one from the Alexandria database"}, "values": {"conductivity_W_per_m_K": 3.5, "conductivity_by_axis_W_per_m_K": {"a": 4.5, "b": 4.5, "c": 1.3}, "isotopically_pure_conductivity_W_per_m_K": 3.5, "conductivity_in_100_nm_grains_W_per_m_K": 2.7, "conductivity_by_axis_within_one_100_nm_grain_W_per_m_K": {"a": 3.6, "b": 3.6, "c": 0.85}, "frequency_below_which_heat_is_carried_in_100_nm_grains_cm-1": {"50%": 70, "90%": 311}, "percent_of_heat_by_the_lowest_three_branches_in_100_nm_grains": 41, "lattice_thermal_diffusivity_mm2_per_s": 1.8, "isochoric_heat_capacity_MJ_per_m3_K": 1.95, "heat_carriers": {"median_free_path_nm": 18, "median_speed_km_per_s": 2.2, "median_lifetime_ps": 8.0, "percent_of_heat_capacity_that_carries_half_the_heat": 2.0}, "heat_carriers_along_the_best_direction": {"median_speed_km_per_s": 1.9, "median_lifetime_ps": 7.5, "percent_of_heat_capacity_that_carries_half_the_heat": 1.4}, "heat_carriers_along_the_worst_direction": {"median_speed_km_per_s": 1.9, "median_lifetime_ps": 22, "percent_of_heat_capacity_that_carries_half_the_heat": 0.09}, "frequency_below_which_heat_is_carried_cm-1": {"50%": 56, "90%": 273}, "percent_of_heat_by_frequency_cm-1": {"0 to 50": 44, "50 to 100": 29, "100 to 150": 12, "150 to 200": 2, "200 to 250": 1, "250 to 300": 3, "300 to 350": 3, "350 to 400": 2, "over 400": 4}, "percent_of_heat_by_branch": {"1": 21, "2": 17, "3": 13, "4": 9, "5": 10, "6": 5, "7 to 33": 26}, "modes_that_carry_the_most_heat": [{"branch": 1, "at": "q = (1/11, 0, 0)", "equivalent_wavevectors": 4, "frequency_cm-1": 16, "speed_km_per_s": 2.3, "lifetime_ps": 75, "percent_of_heat": 2.8}, {"branch": 2, "at": "q = (1/11, 0, 1/3)", "equivalent_wavevectors": 8, "frequency_cm-1": 26, "speed_km_per_s": 3.2, "lifetime_ps": 22, "percent_of_heat": 2.5}, {"branch": 3, "at": "q = (1/11, 0, 1/3)", "equivalent_wavevectors": 8, "frequency_cm-1": 38, "speed_km_per_s": 3.9, "lifetime_ps": 13, "percent_of_heat": 2.3}, {"branch": 1, "at": "q = (1/11, 0, 1/3)", "equivalent_wavevectors": 8, "frequency_cm-1": 15, "speed_km_per_s": 1.9, "lifetime_ps": 46, "percent_of_heat": 2.1}, {"branch": 3, "at": "q = (1/11, 0, 0)", "equivalent_wavevectors": 4, "frequency_cm-1": 37, "speed_km_per_s": 4.5, "lifetime_ps": 14, "percent_of_heat": 2.0}, {"branch": 2, "at": "q = (1/11, 0, 0)", "equivalent_wavevectors": 4, "frequency_cm-1": 25, "speed_km_per_s": 3.3, "lifetime_ps": 25, "percent_of_heat": 1.9}, {"branch": 2, "at": "q = (1/11, 1/11, 1/3)", "equivalent_wavevectors": 8, "frequency_cm-1": 34, "speed_km_per_s": 2.8, "lifetime_ps": 23, "percent_of_heat": 1.8}, {"branch": 2, "at": "q = (0, 0, 1/3)", "equivalent_wavevectors": 2, "frequency_cm-1": 9, "speed_km_per_s": 2.0, "lifetime_ps": 270, "percent_of_heat": 1.7}], "heat_capacity_weighted_anharmonic_linewidth_percent_of_frequency": 4.9, "cubic_forces_at_classical_thermal_displacements_percent_of_harmonic": 22, "four_phonon_percent_of_heat_carrying_phonons_scattering": 13, "tunnelling_percent_of_conductivity": 8}, "ground_state": {"method": "r²SCAN+rVV10", "program": "dft", "energy_above_hull_meV_per_atom": 104, "magnetic_order": "none"}, "notes_on_the_results": {"notes": ["The conductivity would be 16% higher without four-phonon scattering, and 3% lower in the relaxation-time approximation.", "Our own correction for the longest sound waves, which phono3py's mesh samples poorly, gives 8% of the conductivity.", "The grains' walls are taken to scatter every phonon. The conductivity in grains includes 0.28 W/(m K) of tunnelling, which was calculated again with the walls' scattering added to the modes' widths. The values by axis within one grain include tunnelling.", "Tunnelling isn't calculated again for the mean values without four-phonon scattering and with one isotope of each element, but is held at 0.28 W/(m K).", "By the fitted force constants, the lowest optical mode at Γ is 35 cm⁻¹, moving the atoms mostly perpendicular to c, with 36% of its kinetic energy on Hf, 32% on La and 25% on Te; and the lowest mode of the waves that double the cell, at the zone-boundary point q = (0, 0, 1), is 22 cm⁻¹, moving the atoms mostly along c, with 42% of its kinetic energy on Hf, 31% on La and 17% on Te. Under 40 cm⁻¹ the fit can be off by tens of cm⁻¹, and can hide a weak instability. A mode can be low because its atoms are heavy, so these shares needn't show which atom is held most loosely.", "At 600 K its phonons are strongly damped. Heat then also shifts their frequencies, which is left out, and can change the value by a third or more.", "A separate calculation of its harmonic spectrum, by frozen waves, found no imaginary mode at its own wavevectors."]}, "run_times": {"this_property": ["Drawing of randomly displaced supercells: 1 s on 4 vCPUs (AMD EPYC).", "r²SCAN+rVV10 single point, 84 runs: from 5 s (33 atoms, 12 k-points) to 89 s (55 atoms, 8 k-points) on 16 vCPUs, summing to 26 min.", "r²SCAN DFPT permittivity and Born charges with their ground state (11 atoms, 81 k-points, further k-points of its own for the field's response): 53 s on 16 vCPUs (Intel Xeon).", "phono3py and FourPhonon, phonon Boltzmann transport with three-phonon scattering and randomly sampled four-phonon processes, after a fit of force constants to given forces (11 atoms, 726 three-phonon q-points): 2.8 min on 16 vCPUs (Intel Xeon).", "Together these used 8.0 vCPU-hours."]}}